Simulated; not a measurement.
{"formula": "AgGaCr4Se8", "space_group": "F-43m", "property": "lattice thermal conductivity", "of": {"temperature_K": 600}, "method": {"name": "the phonons' Boltzmann equation with three-phonon, four-phonon and isotope scattering but none by spins, and wave-like tunnelling between branches, on forces from r²SCAN", "program": "The DFT code, phono3py 4.13 and FourPhonon 1.3, with our own scripts for the force constants", "known_error": "In our test of r²SCAN near 300 K on 44 crystals that are bonded in three dimensions, it lay typically 13% above single crystals' measured values and 50% above polycrystals', and one in ten was off by a factor of 2. None of those was a metal or a magnet, or held hydrogen."}, "notes": ["The crystal is taken as perfectly ordered, and any mixing of its elements on one kind of site, as in a solid solution, would usually lower the conductivity, and greatly if their masses differ widely.", "The conductivity is a mean over directions, for the perfect lattice as it is at 0 K, whether or not that survives to this temperature.", "The force constants were fitted to the forces in 56 randomly displaced supercells, without the long-range forces of Born charges, for which the crystal's gap in r²SCAN is too narrow.", "The forces are those of the ferromagnetic state that was calculated, at 0 K. Heat that the spins carry is left out, and so is their scattering of phonons. That scattering would lower the lattice's part, above all where the spins are disordered. In our test at 300 K, MnF₂, MnO and MnTe, and NiO and Fe₂O₃ with a U, came out at 0.7 to 1.4 times their measured conductivities, but Cr₂O₃ at 3.4 times.", "The strongest bonds set the cubic forces' share, which says little of a loosely held atom.", "The carriers' medians are weighted by the heat that each mode carries, and that of the free path needn't be the product of the other two. These medians follow whichever modes still carry the heat, so more scattering can raise them.", "Branches are counted from the lowest at each wavevector.", "The phonons' mesh has 729 wavevectors, and a listed mode's share of the heat is that of all its equivalent wavevectors together. The modes nearest Γ also stand for the longer waves that the mesh misses, so their shares, and those of the lowest frequencies, depend on the mesh.", "Tunnelling between branches is in the conductivity, and is left out of the shares of the heat and of the medians.", "An element's sites are numbered in the order in which the structure lists them.", "The heat capacity and the diffusivity too are the vibrations' alone.", "Wavevectors q are in the reciprocal axes of the conventional cell.", "The remaining notes are on the crystal's structure and ground state.", "r²SCAN can choose the wrong magnetic order, or give one to a crystal that really has none."], "caution": "The crystal's structure or ground state is in some doubt; see the notes after the results.", "structure": {"cell": {"a": 10.648}, "sites": [["Ag", "4a", 0, 0, 0], ["Ga", "4c", 0.25, 0.25, 0.25], ["Cr", "16e", 0.6287, 0.6287, 0.6287], ["Se", "16e", 0.3838, 0.3838, 0.3838], ["Se", "16e", 0.8616, 0.8616, 0.8616]], "relaxed_in": "r²SCAN", "starting_structure": "a guess, made by putting other elements into another crystal's structure, and relaxing or resizing it with learned potentials"}, "values": {"conductivity_W_per_m_K": 2.6, "isotopically_pure_conductivity_W_per_m_K": 2.6, "conductivity_in_100_nm_grains_W_per_m_K": 1.6, "frequency_below_which_heat_is_carried_in_100_nm_grains_cm-1": {"50%": 46, "90%": 119}, "percent_of_heat_by_the_lowest_three_branches_in_100_nm_grains": 72, "lattice_thermal_diffusivity_mm2_per_s": 1.4, "isochoric_heat_capacity_MJ_per_m3_K": 1.89, "heat_carriers": {"median_free_path_nm": 55, "median_speed_km_per_s": 2.1, "median_lifetime_ps": 17, "percent_of_heat_capacity_that_carries_half_the_heat": 0.44}, "frequency_below_which_heat_is_carried_cm-1": {"50%": 33, "90%": 109}, "percent_of_heat_by_frequency_cm-1": {"0 to 20": 22, "20 to 40": 36, "40 to 60": 21, "60 to 80": 5, "80 to 100": 4, "100 to 120": 6, "120 to 140": 3, "over 140": 3}, "percent_of_heat_by_branch": {"1": 26, "2": 30, "3": 26, "4": 2, "5": 0, "6": 1, "7 to 42": 15}, "modes_that_carry_the_most_heat": [{"branch": 3, "at": "q = (1/9, 1/9, 1/9)", "equivalent_wavevectors": 8, "frequency_cm-1": 28, "speed_km_per_s": 4.6, "lifetime_ps": 33, "percent_of_heat": 8.1}, {"branch": 2, "at": "q = (1/9, 1/9, 1/9)", "equivalent_wavevectors": 8, "frequency_cm-1": 13, "speed_km_per_s": 2.1, "lifetime_ps": 110, "percent_of_heat": 6.0}, {"branch": 1, "at": "q = (1/9, 1/9, 1/9)", "equivalent_wavevectors": 8, "frequency_cm-1": 13, "speed_km_per_s": 2.1, "lifetime_ps": 110, "percent_of_heat": 6.0}, {"branch": 3, "at": "q = (1/3, 1/9, 1/9)", "equivalent_wavevectors": 24, "frequency_cm-1": 50, "speed_km_per_s": 4.0, "lifetime_ps": 12, "percent_of_heat": 4.6}, {"branch": 3, "at": "q = (2/9, 0, 0)", "equivalent_wavevectors": 6, "frequency_cm-1": 30, "speed_km_per_s": 4.2, "lifetime_ps": 28, "percent_of_heat": 4.1}, {"branch": 1, "at": "q = (1/3, 1/9, 1/9)", "equivalent_wavevectors": 24, "frequency_cm-1": 26, "speed_km_per_s": 2.3, "lifetime_ps": 28, "percent_of_heat": 3.9}, {"branch": 2, "at": "q = (2/9, 2/9, 0)", "equivalent_wavevectors": 12, "frequency_cm-1": 25, "speed_km_per_s": 2.4, "lifetime_ps": 47, "percent_of_heat": 3.9}, {"branch": 2, "at": "q = (1/3, 1/9, 1/9)", "equivalent_wavevectors": 24, "frequency_cm-1": 27, "speed_km_per_s": 2.2, "lifetime_ps": 32, "percent_of_heat": 3.7}], "heat_capacity_weighted_anharmonic_linewidth_percent_of_frequency": 2.4, "cubic_forces_at_classical_thermal_displacements_percent_of_harmonic": 24, "four_phonon_percent_of_heat_carrying_phonons_scattering": 12, "tunnelling_percent_of_conductivity": 9}, "ground_state": {"method": "r²SCAN", "program": "dft", "energy_above_hull_meV_per_atom": 0, "magnetic_order": "ferromagnetic"}, "notes_on_the_results": {"notes": ["The conductivity would be 13% higher without four-phonon scattering, and 1% lower in the relaxation-time approximation.", "Our own correction for the longest sound waves, which phono3py's mesh samples poorly, gives 15% of the conductivity.", "The grains' walls are taken to scatter every phonon. The conductivity in grains includes 0.23 W/(m K) of tunnelling, which was calculated again with the walls' scattering added to the modes' widths.", "Tunnelling isn't calculated again for the mean values without four-phonon scattering and with one isotope of each element, but is held at 0.24 W/(m K).", "By the fitted force constants, the lowest optical mode at Γ is 79 cm⁻¹, with 65% of its kinetic energy on Ag and 29% on Se (17% on Se2 and 12% on Se1); and the lowest mode of the waves that double the cell, at L, is 46 cm⁻¹, moving the atoms mostly across the wavevector, with 57% of its kinetic energy on Se (36% on Se2 and 20% on Se1), 22% on Ag and 20% on Cr. A mode can be low because its atoms are heavy, so these shares needn't show which atom is held most loosely.", "A separate calculation of its harmonic spectrum, by frozen waves, found no imaginary mode at its own wavevectors.", "The remaining notes are on the crystal's structure and ground state.", "The gap depends on the magnetic order: on the k-points of the final runs in r²SCAN, an order with opposed spins at +1.1 meV per Cr has a gap about 0.6 eV wider than the given order's.", "Calculated moments can open a gap as narrow as this crystal's in one that is really a metal, as r²SCAN's do in TaSe₂, though a real gap may also be wider."]}, "run_times": {"this_property": ["Drawing of randomly displaced supercells: 1 s on 4 vCPUs (AMD EPYC).", "r²SCAN single point, 60 runs (spin-polarised): from 60 s (42 atoms, 24 k-points) to 2.8 min (70 atoms, 30 k-points) on 16 vCPUs (AMD EPYC), summing to 1.8 h.", "phono3py and FourPhonon, phonon Boltzmann transport with three-phonon scattering and randomly sampled four-phonon processes, after a fit of force constants to given forces (14 atoms, 729 three-phonon q-points): 2.0 min on 16 vCPUs (AMD EPYC).", "Together these used 30 vCPU-hours."]}}